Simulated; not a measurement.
{"formula": "FeCo2", "space_group": "I4/mmm", "property": "band gap", "method": {"name": "HSE06, without phonons or spin–orbit coupling", "program": "dft", "known_error": "In our tests HSE06 closed several narrow gaps, of up to 0.3 eV, and an optical one of 0.75 eV. A zero can also be false where the real crystal has a lower symmetry."}, "notes": ["The remaining notes are on the crystal's structure and ground state.", "r²SCAN puts the magnetic metals Cr, Fe and Co too low in energy beside many of their compounds, so one that has been made can seem unstable, most of all where that element is among its competing phases.", "r²SCAN can give a metal moments that are too large, or that the real one lacks, and can choose the wrong order."], "caution": "The crystal's structure or ground state is in some doubt; see the notes after the results.", "values": {"band_gap_eV": 0.0}, "structure": {"cell": {"a": 2.504, "c": 10.635}, "sites": [["Fe", "2a", 0, 0, 0], ["Co", "4e", 0, 0, 0.3277]], "relaxed_in": "r²SCAN", "starting_structure": "a calculated one from the Alexandria database"}, "ground_state": {"method": "r²SCAN", "program": "dft", "energy_above_hull_meV_per_atom": 147, "band_gap_eV": 0.0, "magnetic_order": "ferromagnetic"}, "notes_on_the_results": {"notes": ["Neither spin has a gap at the Fermi level in HSE06.", "The remaining notes are on the crystal's structure and ground state.", "Another structure of this formula, one from Alexandria in space group P4/mmm, lies 135 meV per atom below the crystal."]}, "run_times": {"this_property": ["HSE06 single point with band energies (3 atoms, 512 k-points, bands at 7 k-points, spin-polarised): 23 s on 16 vCPUs (Intel Xeon).", "HSE06 single point (3 atoms, 512 k-points, spin-polarised): 17 s on 16 vCPUs (Intel Xeon).", "Together these used 11 vCPU-minutes."]}}